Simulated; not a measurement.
{"material": "Rh(111) on CuAlO₂(01−12) (delafossite structure)", "family": "metal films on oxides and halides", "design": {"metal": "Rh(111)", "substrate": "CuAlO2(01-12)"}, "interface": "Rh(111) on CuAlO₂(01−12) (delafossite structure)", "metal_structure": "fcc", "model": "A clean film on a clean face, at 0 K. It is strained to a common cell with at least six of its atoms to a layer, and never to a smaller one or a multiple of that, even where the two lattices match, so it usually meets the face at many different sites. The work of adhesion is the work to part them, or twice the metal's surface energy if that is less. The contact angle follows from it by the Young–Dupré equation.", "method": "r²SCAN+rVV10 with PAW at 450 eV, in the DFT code. The learned potential PET-MAD searched for the face's reconstruction and the film's placing, and DFT relaxed the lowest that it found, with the ceramic's lower half held and the film's outer layers rigid. There is no dipole correction. Each material's crystal and surface energy, and an insulator's band edges, were calculated once beforehand, and aren't among this design's timed runs.", "check_against_measurements": {"summary": "The work of adhesion was compared with published wetting, mostly read at second hand (Harding 1970, Ogino 1973, Li 1992, Gladkikh 2015, and others). Nearly all is of liquid drops, whose works were divided by 0.78, the median ratio of the liquids' measured tensions to the calculated surface energies. On 46 pairs, changes were 0.73 J/m² off, against 0.84 for predicting none, but changes of substrate alone were no better than predicting none, and Fe, Co and Ni on silica came out about 1 J/m² too low. So the least change is supported only for a change of metal. A single contact angle, fitted to all pairs, does better, at 0.60. Pairs that reacted in the laboratory were left out, though some are allowed here, such as Ti on MgO. The angle was not scored, and the height and the barrier are unchecked. Three pairs that were found later, on Y₂O₃ and BaTiO₃, were missed by 0.4 to 0.6 J/m², and leave those figures nearly as they are. Only 16 of the listed crystals were compared, so the rest are unchecked, as are films of Sb, Bi and compounds.", "properties": {"work of adhesion": {"bar": "missed, with an error in a change of 0.73 J/m² where at most 0.45 was allowed, and 73% of signs right where 80% were needed", "least_change_taken_as_resolved": "0.8 J/m²"}}, "failed": {"a work of adhesion's change between two substrates": "an error in a change of 0.68 J/m², against a bar of 0.45 and 0.60 for predicting no change"}}, "known_limit": "The work to part is the strained film's, while the metal's surface energy is the unstrained one. The contact angle, the cap on the work of adhesion and any interface energy therefore mix the two, and may be biased where the strain changes the film's area by over 5%, as it does in this cell. The size of that bias wasn't calculated.", "work_of_adhesion_J_per_m2": 1.55, "work_to_part_J_per_m2": 1.55, "work_to_part_before_sides_relax_J_per_m2": 1.93, "work_to_part_by_PET_MAD_J_per_m2": 1.09, "given_back_as_sides_relax_J_per_m2": {"film": 0.06, "ceramic": 0.32}, "contact_angle_degrees": 115, "metal_surface_energy_J_per_m2": 2.67, "ceramic_surface_energy_mean_of_both_faces_J_per_m2": 1.3, "first_layer_above_highest_ceramic_atom_angstrom": 2.04, "first_layer_to_nearest_ceramic_atom": {"Rh–O": {"least_angstrom": 2.14, "mean_angstrom": 2.72, "film_atoms": 15, "film_atoms_near_the_least": 6, "near_means_within_angstrom": 0.35}, "Rh–Al": {"least_angstrom": 2.64, "mean_angstrom": 3.16, "film_atoms": 15, "film_atoms_near_the_least": 7, "near_means_within_angstrom": 0.35}, "Rh–Cu": {"least_angstrom": 2.56, "mean_angstrom": 3.01, "film_atoms": 15, "film_atoms_near_the_least": 8, "near_means_within_angstrom": 0.35}}, "in_the_top_angstrom_of_a_cell_of_the_bare_face": "2 O, 1 Cu and 1 Al", "area_angstrom2": 99.9, "film_principal_strains": [0.0625, 0.0088], "angle_as_laid_between_film_shortest_in_plane_bond_and_face_shortest_repeat_degrees": 16.5, "k_mesh": [3, 2, 1], "electron_barrier_with_HSE06_edges_eV": 1.89, "ceramic_HSE06_gap_on_its_mesh_eV": 3.52, "barrier_range_over_the_middle_atoms_eV": 0.3, "barrier_definition": "The bulk's HSE06 conduction edge, lined up on the electrostatic potential at the slab's middle atoms, less the slab's r²SCAN+rVV10 Fermi level. The range is the span of those atoms' line-ups. That span is between single sites of a thin, relaxed slab, and isn't the mean's error. In 173 test designs the innermost atoms alone moved the mean by at most about 0.25 eV.", "bulk_HSE06_and_r2SCAN_edges_seconds_on_16_CPUs": 15, "crystals": ["CuAlO₂ is indexed in R-3m, with a = 2.836 Å, c = 16.919 Å, as DFT relaxed it. It started from the Materials Project's entry mp-3748, which PET-MAD relaxed first."], "structure_relaxed_by_PET_MAD": {"cell_angstrom": [[5.671, 5.872, 0.0], [-11.342, 5.872, 0.0], [0.0, 0.0, 27.596]], "elements": ["O", "O", "O", "O", "O", "O", "Al", "Al", "Al", "Al", "Al", "Al", "Cu", "Cu", "Cu", "Cu", "Cu", "Cu", "O", "O", "O", "O", "O", "O", "O", "O", "O", "O", "O", "O", "Al", "Al", "Al", "Al", "Al", "Al", "Cu", "Cu", "Cu", "Cu", "Cu", "Cu", "O", "O", "O", "O", "O", "O", "O", "O", "O", "O", "O", "O", "Cu", "Cu", "Cu", "Cu", "Cu", "Cu", "Al", "Al", "Al", "Al", "Al", "Al", "O", "O", "O", "O", "O", "O", "O", "O", "O", "O", "O", "O", "Al", "Al", "Al", "Al", "Al", "Al", "Cu", "Cu", "Cu", "Cu", "Cu", "Cu", "O", "O", "O", "O", "O", "O", "Rh", "Rh", "Rh", "Rh", "Rh", "Rh", "Rh", "Rh", "Rh", "Rh", "Rh", "Rh", "Rh", "Rh", "Rh", "Rh", "Rh", "Rh", "Rh", "Rh", "Rh", "Rh", "Rh", "Rh", "Rh", "Rh", "Rh", "Rh", "Rh", "Rh", "Rh", "Rh", "Rh", "Rh", "Rh", "Rh", "Rh", "Rh", "Rh", "Rh", "Rh", "Rh", "Rh", "Rh", "Rh", "Rh", "Rh", "Rh", "Rh", "Rh", "Rh", "Rh", "Rh", "Rh", "Rh", "Rh", "Rh", "Rh", "Rh", "Rh"], "positions_angstrom": [[2.835, 3.139, 5.5], [-5.672, 9.011, 5.5], [-2.836, 9.011, 5.5], [-0.001, 3.139, 5.5], [-5.672, 3.139, 5.5], [-2.836, 3.139, 5.5], [-7.089, 9.975, 6.074], [-4.254, 9.975, 6.074], [-7.089, 4.103, 6.074], [1.417, 4.103, 6.074], [-4.254, 4.103, 6.074], [-1.418, 4.103, 6.074], [-8.507, 7.232, 6.016], [-5.671, 7.232, 6.016], [-2.836, 7.232, 6.016], [-0.0, 1.36, 6.016], [-0.0, 7.232, 6.016], [2.835, 7.232, 6.016], [2.835, 5.404, 6.424], [-5.671, 11.276, 6.424], [-8.507, 5.404, 6.424], [-0.0, 5.404, 6.424], [-5.671, 5.404, 6.424], [-2.836, 5.404, 6.424], [-7.089, 9.716, 7.895], [-4.254, 9.716, 7.895], [-7.089, 3.844, 7.895], [1.418, 3.844, 7.895], [-4.254, 3.844, 7.895], [-1.418, 3.844, 7.895], [2.835, 5.018, 8.34], [-5.671, 10.89, 8.34], [-8.507, 5.018, 8.34], [-0.0, 5.018, 8.34], [-5.671, 5.018, 8.34], [-2.836, 5.018, 8.34], [-7.089, 7.926, 8.383], [-4.253, 7.926, 8.383], [-1.418, 7.926, 8.383], [1.418, 2.053, 8.383], [1.418, 7.926, 8.383], [-1.418, 2.053, 8.383], [-7.089, 6.143, 8.871], [-4.253, 6.143, 8.871], [-1.418, 6.143, 8.871], [-9.924, 6.143, 8.871], [1.418, 6.143, 8.871], [4.253, 6.143, 8.871], [2.838, 4.537, 10.214], [-5.673, 10.412, 10.221], [-8.51, 4.55, 10.226], [-0.002, 4.545, 10.215], [-5.672, 4.557, 10.227], [-2.836, 4.552, 10.224], [-8.51, 8.627, 10.711], [-5.674, 8.628, 10.715], [-2.823, 8.637, 10.711], [-0.008, 2.758, 10.703], [0.006, 8.644, 10.718], [-2.835, 2.764, 10.711], [4.252, 5.68, 10.722], [-9.935, 5.685, 10.734], [-7.093, 5.694, 10.746], [1.42, 5.681, 10.715], [-4.253, 5.697, 10.746], [-1.415, 5.696, 10.724], [-8.523, 6.848, 11.243], [-5.676, 6.856, 11.266], [-2.827, 6.858, 11.235], [-0.015, 0.974, 11.222], [0.015, 6.855, 11.211], [2.835, 6.844, 11.202], [4.242, 5.266, 12.622], [-9.96, 5.288, 12.632], [-7.104, 5.267, 12.628], [1.43, 5.261, 12.59], [-4.242, 5.271, 12.628], [-1.396, 5.298, 12.6], [-8.554, 6.45, 13.102], [-5.676, 6.465, 13.139], [-2.812, 6.471, 13.107], [-0.043, 0.613, 13.094], [0.036, 6.451, 13.068], [2.848, 6.459, 13.056], [-7.16, 9.393, 13.341], [-4.276, 9.44, 13.379], [-1.369, 9.37, 13.178], [1.374, 3.544, 13.297], [-4.176, 3.485, 13.195], [-1.398, 3.566, 13.253], [-7.148, 7.533, 13.602], [-4.205, 7.579, 13.563], [-1.349, 7.562, 13.553], [1.352, 1.708, 13.555], [1.446, 7.521, 13.554], [-1.464, 1.727, 13.514], [-1.871, 2.6, 15.67], [-0.042, 4.591, 15.596], [-2.715, 5.324, 15.644], [-5.317, 6.05, 15.75], [-7.847, 6.953, 15.686], [0.827, 1.843, 15.664], [1.816, 6.617, 15.621], [-0.905, 7.333, 15.655], [-3.555, 8.078, 15.665], [-6.074, 9.032, 15.733], [2.636, 3.898, 15.666], [-4.6, 3.459, 15.728], [-7.242, 4.232, 15.674], [-4.173, 10.884, 15.657], [4.55, 5.759, 15.665], [-0.742, 1.452, 17.768], [1.075, 3.447, 17.776], [-1.556, 4.135, 17.76], [-4.202, 4.927, 17.838], [-6.87, 5.725, 17.815], [-9.428, 6.551, 17.765], [2.864, 5.47, 17.755], [0.232, 6.175, 17.756], [-2.383, 6.926, 17.786], [-5.031, 7.729, 17.815], [-7.644, 8.586, 17.814], [-3.455, 2.25, 17.798], [-0.466, 8.873, 17.795], [-3.104, 9.617, 17.757], [-5.744, 10.508, 17.806], [0.276, 0.292, 19.909], [2.166, 2.25, 19.909], [-0.48, 3.033, 19.909], [-3.127, 3.816, 19.909], [-5.774, 4.599, 19.909], [-8.42, 5.382, 19.909], [4.056, 4.207, 19.909], [1.41, 4.99, 19.909], [-1.237, 5.773, 19.909], [-3.883, 6.556, 19.909], [-6.53, 7.339, 19.909], [3.3, 6.948, 19.909], [0.654, 7.73, 19.909], [-1.993, 8.514, 19.909], [-4.639, 9.296, 19.909], [-1.993, 2.641, 22.096], [-0.102, 4.599, 22.096], [-2.749, 5.382, 22.096], [-5.395, 6.165, 22.096], [-8.042, 6.948, 22.096], [0.654, 1.858, 22.096], [1.788, 6.556, 22.096], [-0.858, 7.339, 22.096], [-3.505, 8.122, 22.096], [-6.152, 8.905, 22.096], [2.544, 3.816, 22.096], [-4.639, 3.424, 22.096], [-7.286, 4.207, 22.096], [-4.261, 10.862, 22.096], [4.434, 5.773, 22.096]]}, "structure_relaxed_by_DFT": {"cell_angstrom": [[5.671, 5.872, 0.0], [-11.342, 5.872, 0.0], [0.0, 0.0, 27.596]], "elements": ["O", "O", "O", "O", "O", "O", "Al", "Al", "Al", "Al", "Al", "Al", "Cu", "Cu", "Cu", "Cu", "Cu", "Cu", "O", "O", "O", "O", "O", "O", "O", "O", "O", "O", "O", "O", "Al", "Al", "Al", "Al", "Al", "Al", "Cu", "Cu", "Cu", "Cu", "Cu", "Cu", "O", "O", "O", "O", "O", "O", "O", "O", "O", "O", "O", "O", "Cu", "Cu", "Cu", "Cu", "Cu", "Cu", "Al", "Al", "Al", "Al", "Al", "Al", "O", "O", "O", "O", "O", "O", "O", "O", "O", "O", "O", "O", "Al", "Al", "Al", "Al", "Al", "Al", "Cu", "Cu", "Cu", "Cu", "Cu", "Cu", "O", "O", "O", "O", "O", "O", "Rh", "Rh", "Rh", "Rh", "Rh", "Rh", "Rh", "Rh", "Rh", "Rh", "Rh", "Rh", "Rh", "Rh", "Rh", "Rh", "Rh", "Rh", "Rh", "Rh", "Rh", "Rh", "Rh", "Rh", "Rh", "Rh", "Rh", "Rh", "Rh", "Rh", "Rh", "Rh", "Rh", "Rh", "Rh", "Rh", "Rh", "Rh", "Rh", "Rh", "Rh", "Rh", "Rh", "Rh", "Rh", "Rh", "Rh", "Rh", "Rh", "Rh", "Rh", "Rh", "Rh", "Rh", "Rh", "Rh", "Rh", "Rh", "Rh", "Rh"], "positions_angstrom": [[2.835, 3.139, 5.5], [-5.672, 9.011, 5.5], [-2.836, 9.011, 5.5], [-0.001, 3.139, 5.5], [-5.672, 3.139, 5.5], [-2.836, 3.139, 5.5], [-7.089, 9.975, 6.074], [-4.254, 9.975, 6.074], [-7.089, 4.103, 6.074], [1.417, 4.103, 6.074], [-4.254, 4.103, 6.074], [-1.418, 4.103, 6.074], [-8.507, 7.232, 6.016], [-5.671, 7.232, 6.016], [-2.836, 7.232, 6.016], [-0.0, 1.36, 6.016], [-0.0, 7.232, 6.016], [2.835, 7.232, 6.016], [2.835, 5.404, 6.424], [-5.671, 11.276, 6.424], [-8.507, 5.404, 6.424], [-0.0, 5.404, 6.424], [-5.671, 5.404, 6.424], [-2.836, 5.404, 6.424], [-7.089, 9.716, 7.895], [-4.254, 9.716, 7.895], [-7.089, 3.844, 7.895], [1.418, 3.844, 7.895], [-4.254, 3.844, 7.895], [-1.418, 3.844, 7.895], [2.835, 5.018, 8.34], [-5.671, 10.89, 8.34], [-8.507, 5.018, 8.34], [-0.0, 5.018, 8.34], [-5.671, 5.018, 8.34], [-2.836, 5.018, 8.34], [-7.089, 7.926, 8.383], [-4.253, 7.926, 8.383], [-1.418, 7.926, 8.383], [1.418, 2.053, 8.383], [1.418, 7.926, 8.383], [-1.418, 2.053, 8.383], [-7.089, 6.143, 8.871], [-4.253, 6.143, 8.871], [-1.418, 6.143, 8.871], [-9.924, 6.143, 8.871], [1.418, 6.143, 8.871], [4.253, 6.143, 8.871], [2.837, 4.535, 10.204], [-5.674, 10.409, 10.213], [-8.512, 4.546, 10.218], [-0.003, 4.542, 10.203], [-5.674, 4.554, 10.218], [-2.838, 4.549, 10.212], [-8.514, 8.627, 10.711], [-5.679, 8.63, 10.729], [-2.834, 8.636, 10.717], [-0.013, 2.76, 10.704], [0.007, 8.642, 10.713], [-2.835, 2.766, 10.704], [4.251, 5.677, 10.712], [-9.937, 5.682, 10.724], [-7.094, 5.69, 10.738], [1.418, 5.677, 10.704], [-4.256, 5.697, 10.738], [-1.418, 5.696, 10.712], [-8.528, 6.846, 11.225], [-5.683, 6.853, 11.255], [-2.83, 6.854, 11.22], [-0.018, 0.974, 11.205], [0.015, 6.854, 11.191], [2.834, 6.846, 11.183], [4.236, 5.266, 12.593], [-9.965, 5.281, 12.608], [-7.113, 5.258, 12.604], [1.428, 5.258, 12.557], [-4.247, 5.256, 12.596], [-1.397, 5.281, 12.563], [-8.562, 6.446, 13.065], [-5.678, 6.449, 13.121], [-2.814, 6.446, 13.087], [-0.048, 0.606, 13.06], [0.028, 6.432, 13.031], [2.842, 6.455, 13.016], [-7.176, 9.372, 13.275], [-4.301, 9.415, 13.294], [-1.377, 9.353, 13.119], [1.365, 3.532, 13.25], [-4.203, 3.458, 13.126], [-1.396, 3.535, 13.165], [-7.159, 7.521, 13.578], [-4.205, 7.575, 13.519], [-1.348, 7.546, 13.509], [1.342, 1.699, 13.52], [1.44, 7.505, 13.535], [-1.471, 1.718, 13.5], [-1.856, 2.575, 15.593], [-0.032, 4.592, 15.552], [-2.704, 5.347, 15.623], [-5.309, 6.002, 15.695], [-7.815, 6.947, 15.607], [0.838, 1.832, 15.609], [1.808, 6.623, 15.563], [-0.896, 7.336, 15.595], [-3.559, 8.041, 15.587], [-6.085, 9.039, 15.656], [2.641, 3.89, 15.606], [-4.574, 3.449, 15.654], [-7.223, 4.21, 15.616], [-4.163, 10.856, 15.61], [4.562, 5.731, 15.637], [-0.762, 1.454, 17.728], [1.081, 3.428, 17.719], [-1.545, 4.14, 17.712], [-4.194, 4.918, 17.794], [-6.883, 5.735, 17.76], [-9.453, 6.551, 17.716], [2.9, 5.439, 17.714], [0.276, 6.158, 17.708], [-2.355, 6.931, 17.74], [-5.007, 7.715, 17.754], [-7.636, 8.539, 17.761], [-3.443, 2.244, 17.743], [-0.443, 8.869, 17.738], [-3.083, 9.614, 17.711], [-5.718, 10.474, 17.761], [0.286, 0.279, 19.833], [2.176, 2.236, 19.833], [-0.47, 3.019, 19.833], [-3.117, 3.802, 19.833], [-5.763, 4.585, 19.833], [-8.41, 5.368, 19.833], [4.067, 4.194, 19.833], [1.42, 4.977, 19.833], [-1.226, 5.76, 19.833], [-3.873, 6.543, 19.833], [-6.519, 7.326, 19.833], [3.311, 6.934, 19.833], [0.664, 7.717, 19.833], [-1.982, 8.5, 19.833], [-4.629, 9.283, 19.833], [-1.982, 2.628, 22.02], [-0.092, 4.585, 22.02], [-2.738, 5.368, 22.02], [-5.385, 6.151, 22.02], [-8.031, 6.934, 22.02], [0.664, 1.845, 22.02], [1.798, 6.543, 22.02], [-0.848, 7.326, 22.02], [-3.495, 8.109, 22.02], [-6.141, 8.892, 22.02], [2.555, 3.802, 22.02], [-4.629, 3.411, 22.02], [-7.275, 4.194, 22.02], [-4.251, 10.849, 22.02], [4.445, 5.76, 22.02]]}, "run_times": ["search of a film's placings with PET-MAD (156 atoms): 82 s on 16 vCPUs (AMD EPYC).", "r²SCAN+rVV10 relaxation of a slab, 5 runs (60 to 156 atoms): 51 to 283 s each on 16 vCPUs (AMD EPYC, Intel Xeon).", "r²SCAN+rVV10 levels of a slab (156 atoms): 172 s on 16 vCPUs (AMD EPYC)."]}